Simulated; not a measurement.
{"reaction": "MoI2 → MoI + I", "what": "Loss of I from molybdenum diiodide as a radical, in the gas", "about": "Each species is calculated as one uncharged molecule in vacuum, in its lowest form found, whatever its form in a real solid, liquid or vapour. Molecules are chosen to fill series, and some have never been made.", "series": ["Loss of I from MI2 as a radical, in the gas", "Loss of X from MoX2 as a radical, in the gas", "Loss of I from MoIₙ as a radical, in the gas"], "method": {"program": "The DFT code, in Gaussian basis sets, with all electrons and scalar relativity (X2C).", "structures": "Shapes, conformers and spins were searched with the learned potential OrbMol-v2. The lowest few of each spin were then relaxed in PBE0-D3(BJ), which also gave the harmonic vibrations. That used x2c-TZVPPall on C and H, and the energies' basis on other atoms.", "energies": "Single points on those structures, each with a search for lower electronic states, in x2c-TZVPPall (quadruple zeta from K on) with added diffuse functions, and with no counterpoise correction. Open shells are unrestricted, and so is a singlet where that lowers it. Each species has the spin that is lowest in ωB97M-V, which is the main method. ωB97M(2) is a double hybrid. Its second-order term can fail badly for a partly filled d shell, above all in the first row.", "CCSD(T)": "On restricted Hartree–Fock orbitals, in x2c-TZVPPall, plus MP2's change on going to x2c-QZVPPall with added diffuse functions. Hf to Hg instead have cc-pwCVTZ-PP and cc-pwCVQZ-PP, with core potentials. The valence is correlated, with any shells just under it, and the rest is frozen. It isn't extrapolated to a complete basis.", "thermal_terms": "An ideal gas at 1 bar, of rigid rotors with PBE0-D3(BJ)'s unscaled harmonic vibrations. The entropy of modes under about 100 cm⁻¹ is damped by Grimme's formula. Only one conformer counts, so entropies and free energies of floppy molecules are rough. All the methods share these terms, and the spin–orbit shift.", "charges_and_bond_orders": "Intrinsic charges and spin populations come from the DFT code's own form of intrinsic atomic orbitals, and bond orders are Wiberg–Mayer indices in similar orbitals.", "spin_orbit_coupling": "Its shift is that of self-consistent two-component PBE0, in a triple-zeta basis with spin–orbit core potentials on heavy atoms. A light degenerate radical has its first-order lowering instead, and a free F, Cl or Br atom has its hydride's shift plus that lowering (an atom's from the DFT code's built-in PBE atom)."}, "check_against_measurements": "On 30 measured transition metals' bond enthalpies (nearly all to F, Cl or methyl, and none of them to Zr or Hf), ωB97M-V is off by a mean of 18 kJ/mol (4.8%), and passes the marks that were set beforehand. Its changes between like molecules are 23% off, and 47 of the 49 clear ones have the right sign. The other methods' mean errors are PBE0-D3(BJ) 3.7%, r²SCAN-D4 6.2%, ωB97M(2) 5.3%, CCSD(T) 3.8% on 25. CCSD(T)'s leaves out 1 case with a free Cu atom or opposed spins, withheld by a rule made after this check showed that such values can be far off.", "check_of_the_search": "Of 139 random reactions that were searched again, with 2.5 times the effort and other random starts, 0 of 263 species and 2 of 32 saddles came out over 4 kJ/mol lower. The largest fall in a barrier was 41 kJ/mol (13%). The reaction enthalpies moved by a mean of 0.1 kJ/mol (0.04%). That leaves out 1 whose repeat hadn't ended.", "products_less_reactants": {"enthalpy_at_298_K_kJ_per_mol": {"ωB97M-V": 235.0, "PBE0-D3(BJ)": 246.8, "r²SCAN-D4": 250.9, "ωB97M(2)": 254.9, "CCSD(T)": 249.8}, "agreement": "The 5 values agree on its sign. They span 20 kJ/mol, or 9% of ωB97M-V's.", "its_parts_kJ_per_mol": {"ωB97M-V electronic energy": 265.9, "spin–orbit shift": -30.7, "PBE0-D3(BJ) zero-point energy": -1.6, "heating to 298 K": 1.4}, "PBE0-D3(BJ)_entropy_at_298_K_J_per_mol_K": 109, "ωB97M-V_Gibbs_energy_at_1_bar_kJ_per_mol": {"298 K": 202, "500 K": 179, "700 K": 156}, "D3(BJ)_dispersion's_part_of_PBE0's_value_kJ_per_mol": 6.9}, "the_broken_bond_in_PBE0-D3(BJ)": {"ligand": "I", "distances_Å": {"Mo–I": 2.604}, "bond_order": 1.01, "relaxed_force_constant_N_per_m": 169, "ligand's_intrinsic_charge_e": -0.33, "ligand's_Bader_charge_e": -0.45, "electronic_energy_to_part_the_unrelaxed_fragments_kJ_per_mol": 278, "their_relaxation_afterwards_kJ_per_mol": {"the rest": 0, "the ligand": 0}}, "ceilings_on_the_rate": {"method": "A rough ceiling, as no path was searched: the equilibrium constant, times the rate at which the two products would rejoin if every collision of hard spheres 5 Å across did so, and at most kT/h. A barrier to rejoining, a change of spin or the need to line up makes the real rate lower, perhaps by powers of ten. It's the forward rate alone, in the high-pressure limit, so a small molecule at a reactor's pressure can be far slower, and a surface far faster. The rates aren't checked against measurements, and an error of 10 kJ/mol changes one 8-fold at 300 °C. The methods share their entropies, whose error can be tenfold too, and isn't in the spread.", "200 °C": {"log10_of_the_rate_per_s": {"ωB97M-V": -10.5, "PBE0-D3(BJ)": -11.8, "r²SCAN-D4": -12.3, "ωB97M(2)": -12.7, "CCSD(T)": -12.1}, "spread_across_methods_in_powers_of_ten": 2.2, "in_ωB97M-V": {"set_by": "the products' parting", "ΔH_kJ_per_mol": 235, "log10_of_the_prefactor_of_exp(−ΔH/RT)_per_s": 15.4}}, "300 °C": {"log10_of_the_rate_per_s": {"ωB97M-V": -6.0, "PBE0-D3(BJ)": -7.1, "r²SCAN-D4": -7.4, "ωB97M(2)": -7.8, "CCSD(T)": -7.3}, "spread_across_methods_in_powers_of_ten": 1.8, "in_ωB97M-V": {"set_by": "the products' parting", "ΔH_kJ_per_mol": 235, "log10_of_the_prefactor_of_exp(−ΔH/RT)_per_s": 15.4}}, "400 °C": {"log10_of_the_rate_per_s": {"ωB97M-V": -2.8, "PBE0-D3(BJ)": -3.7, "r²SCAN-D4": -4.0, "ωB97M(2)": -4.4, "CCSD(T)": -4.0}, "spread_across_methods_in_powers_of_ten": 1.5, "in_ωB97M-V": {"set_by": "the products' parting", "ΔH_kJ_per_mol": 235, "log10_of_the_prefactor_of_exp(−ΔH/RT)_per_s": 15.4}}}, "species": [{"species": "MoI2", "name": "molybdenum diiodide", "formula": "I2Mo", "spin": "quintet", "⟨S²⟩_in_ωB97M-V": 6.033, "spins_tried": ["singlet", "triplet", "quintet"], "starts_relaxed": {"by the learned potential": 26, "by DFT, until clearly higher": 9}, "in_PBE0-D3(BJ)": {"bonds_to_the_centre": [{"ligand": "I", "count": 2, "distances_Å": {"Mo–I": 2.604}, "bond_order": 1.01, "relaxed_force_constant_N_per_m": 169, "ligand's_intrinsic_charge_e": -0.33}], "angles_degrees": {"I–Mo–I": [127]}, "centre's_charge_e": {"intrinsic": 0.65, "Bader": 0.9}, "centre's_intrinsic_spin_population": 4.04, "dipole_moment_D": 2.48, "highest_filled_level_eV": -6.49, "orbital_gap_eV": 2.66, "zero_point_energy_kJ_per_mol": 2.9, "entropy_at_298_K_J_per_mol_K": 350, "strongest_harmonic_infrared_bands_[cm⁻¹,km/mol]": [[194, 6], [260, 45]], "atoms_Å": "Mo 0.000 0.000 0.000; I 2.487 -0.024 0.770; I -1.118 1.745 -1.576"}}, {"species": "MoI", "name": "molybdenum monoiodide", "formula": "IMo", "spin": "sextet", "⟨S²⟩_in_ωB97M-V": 8.765, "spins_tried": ["doublet", "quartet", "sextet"], "starts_relaxed": {"by the learned potential": 30, "by DFT, until clearly higher": 3}, "in_PBE0-D3(BJ)": {"bonds_to_the_centre": [{"ligand": "I", "count": 1, "distances_Å": {"Mo–I": 2.633}, "bond_order": 0.96, "relaxed_force_constant_N_per_m": 148, "ligand's_intrinsic_charge_e": -0.41}], "centre's_charge_e": {"intrinsic": 0.41, "Bader": 0.52}, "centre's_intrinsic_spin_population": 5.01, "dipole_moment_D": 4.84, "highest_filled_level_eV": -6.05, "orbital_gap_eV": 3.24, "zero_point_energy_kJ_per_mol": 1.3, "entropy_at_298_K_J_per_mol_K": 278, "strongest_harmonic_infrared_bands_[cm⁻¹,km/mol]": [[214, 15]], "atoms_Å": "Mo 0.000 0.000 0.000; I -2.617 -0.140 -0.256"}}, {"species": "I", "name": "iodine atom", "formula": "I", "smiles": "[I]", "spin": "doublet", "⟨S²⟩_in_ωB97M-V": 0.753}], "run_times": ["search over shapes, conformers and spins, with the learned potential OrbMol-v2, 2 runs (2 to 3 atoms): 8 to 14 s each on 4 vCPUs (AMD EPYC).", "PBE0-D3(BJ) relaxations and vibrations, in the DFT code, 3 runs (1 to 3 atoms): 6 to 2,644 s each on 4 vCPUs (AMD EPYC).", "single points in four functionals, with PBE0's charges and bond orders, in the DFT code, 3 runs (1 to 3 atoms): 7 to 114 s each on 4 vCPUs (AMD EPYC).", "PBE0 single points without and with spin–orbit coupling, in the DFT code, 3 runs (1 to 3 atoms): 4 to 39 s each on 4 vCPUs (AMD EPYC).", "CCSD(T) in a triple-zeta basis, and MP2 in a quadruple-zeta one, in the DFT code, 2 runs (2 to 3 atoms): 26 to 127 s each on 8 vCPUs (AMD EPYC).", "CCSD(T) in a triple-zeta basis, and MP2 in a quadruple-zeta one, in the DFT code (1 atoms): 5 s on 4 vCPUs (AMD EPYC).", "PBE0-D3(BJ) single points of the two unrelaxed fragments, in the DFT code (2 atoms): 8 s on 4 vCPUs (AMD EPYC)."]}